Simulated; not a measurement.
{"formula": "LiHCl2", "space_group": "Cm", "property": "relaxed structure and formation energy", "method": {"name": "r²SCAN+rVV10", "program": "dft", "known_error": "On layered crystals in our tests, it missed measured formation enthalpies by 0.08 eV per atom and volumes by 1.9% on average. Its competing phases and elements may have used any of our builds. Put on one zero, their energies agreed within 0.13 meV per atom in nine of ten, but about one magnetic run in fifty ended in another state."}, "notes": ["A learned potential took the relaxation's first steps, and DFT finished it. No distortion of lower symmetry was looked for, except any that an order of spins or orbitals brings, so the crystal may be unstable against one.", "The hull is built from a list of measured and predicted phases of these elements, in the same method. Most of those were relaxed by a learned potential and then loosely by DFT, which in a few left the potential's cell as it was.", "The formation energy leaves out zero-point energy, which matters with so much hydrogen.", "A label such as Cl1 counts that element's sites, in the structure's order.", "The formation energy is relative to bcc Li, H₂ molecules and Cl₂ molecules.", "Our list of phases has no other structure of this formula, so none was compared.", "The gap of a halide in r²SCAN+rVV10 is typically 25 to 35% too narrow, by our tests."], "values": {"formation_energy_eV_per_atom": -1.341, "energy_above_hull_meV_per_atom": 38, "cohesive_energy_eV_per_atom": 2.99, "band_gap_eV": 6.39, "gap_is_direct": true, "least_direct_gap_eV": 6.39, "density_g_per_cm3": 1.72, "volume_Å3_per_atom": 19.06, "magnetic_order": "none", "dimensions_of_bonding": 2, "is_polar": true, "nearest_neighbours_Å": {"H–Cl": 1.32, "Li–Cl": 2.33}, "neighbours": {"Li": "4 Cl (2 at 2.33, 1 at 2.35 and 1 at 2.45 Å) [LiCl₄, with angles of 90, 111, 114 and 115°]", "H": "1 Cl at 1.32 Å, facing 1 Cl at 2.12 Å (Cl–H···Cl 162°)", "Cl1": "1 H at 2.12 Å (bonded to another atom) and 3 Li (2 at 2.33 and 1 at 2.35 Å)", "Cl2": "1 H at 1.32 Å and 1 Li at 2.45 Å"}, "shortest_distances_of_other_pairs_Å": {"Li–Li": 3.85}, "lowest_mixture_of_other_formulas": [{"formula": "HCl", "space_group": "Cmc2_1", "share_of_atoms": 0.5, "formation_energy_eV_per_atom": -0.632, "structure_is_from": "the Materials Project"}, {"formula": "LiCl", "space_group": "Fm-3m", "share_of_atoms": 0.5, "formation_energy_eV_per_atom": -2.126, "structure_is_from": "the Materials Project"}], "energy_above_that_mixture_meV_per_atom": 38}, "structure": {"cell": {"a": 6.631, "b": 3.895, "c": 6.775, "beta": 119.38}, "sites": [["Li", "2a", 0, 0, 0], ["H", "2a", 0.255, 0, 0.5591], ["Cl", "2a", 0.2802, 0, 0.8828], ["Cl", "2a", 0.3102, 0, 0.3965]], "relaxed_in": "r²SCAN+rVV10", "before_relaxation": {"source": "a calculated one from the Alexandria database", "space_group": "Cm", "cell": {"a": 6.917, "b": 4.001, "c": 6.799, "beta": 117.56}, "sites": [["Li", "2a", 0, 0, 0], ["H", "2a", 0.2445, 0, 0.565], ["Cl", "2a", 0.2889, 0, 0.8959], ["Cl", "2a", 0.2932, 0, 0.3978]]}}, "notes_on_the_results": {"notes": ["Through its 4 Cl, Li shares corners with 6 Li (Li–Cl–Li 111 to 114°).", "The strongest bonds, judged by their lengths, form layers, and the shortest contact between those is H–Cl at 2.12 Å. Between atoms other than H it is Cl–Cl at 3.40 Å.", "The relaxed crystal is itself among the listed phases, one from Alexandria.", "No moments survive from a start with parallel spins.", "The band gap is direct, at Γ."]}, "run_times": {"relaxation_and_ground_state": ["The learned potential PET-MAD, first guess at the structure, which DFT may not use (4 atoms): 9 s on 4 vCPUs (AMD EPYC).", "r²SCAN+rVV10 single point (4 atoms, 120 k-points, spin-polarised): 15 s on 4 vCPUs (Intel Xeon).", "r²SCAN+rVV10 relaxation (4 atoms, 120 k-points, 8 steps): 11 s on 4 vCPUs (Intel Xeon).", "r²SCAN+rVV10 relaxation (4 atoms, 600 k-points, 2 steps): 10 s on 16 vCPUs (Intel Xeon).", "r²SCAN+rVV10 single point with band energies, 2 runs (4 atoms, 120 k-points): 8 s (bands at 13 k-points) and 10 s (bands at 232 k-points) on 4 vCPUs (Intel Xeon).", "Together these used 6.2 vCPU-minutes."]}}